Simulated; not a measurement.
{"material": "amorphous Sn₆₃Zn₂₆In₁₁ oxide", "nominal_atomic_percent": {"In": 4.1, "O": 62.76, "Sn": 23.46, "Zn": 9.68}, "how_its_cells_were_made": "The learned potential PET-MAD-S 1.6 cooled 6 melts of about 100 atoms (starting temperature 3300 to 3900 K) at 73 to 85 K/ps, with its pressure corrected to DFT's, to 45% of their starting temperature, and then to 300 K in a few ps. VASP, in r²SCAN+rVV10 without spin, then relaxed each glass's atoms and volume at 0 K. Springs kept the hot anions from pairing. So fast a quench leaves more disorder than a real glass has, and the composition may really crystallise or unmix.", "cell": "Number 1 of 6. One cell's values scatter about the glass's.", "atoms_in_the_cell": {"In": 4, "O": 64, "Sn": 24, "Zn": 10}, "structure": {"method": "A learned potential's quench, last relaxed in r²SCAN+rVV10 by our DFT code.", "cubic_cell_side_angstrom": 10.9, "positions_angstrom": {"In": [[6.24, 2.76, 6.74], [5.55, 9.16, 2.02], [7.67, 6.42, 0.23], [10.67, 4.33, 0.16]], "O": [[5.8, 9.23, 4.11], [7.99, 9.6, 6.14], [10.58, 3.47, 2.34], [1.19, 10.76, 9.01], [0.86, 5.22, 4.09], [1.53, 7.74, 8.03], [7.45, 7.83, 9.57], [0.23, 4.68, 7.05], [6.12, 1.7, 1.41], [5.47, 5.93, 4.76], [1.02, 1.22, 5.22], [5.57, 0.56, 6.28], [8.9, 1.54, 2.18], [5.92, 9.54, 8.28], [3.5, 8.61, 9.81], [10.49, 1.63, 7.73], [9.73, 10.6, 0.51], [2.48, 9.9, 4.34], [0.32, 10.07, 6.69], [4.96, 6.84, 8.7], [0.51, 10.46, 2.59], [9.68, 7.58, 7.8], [0.85, 8.7, 10.56], [10.82, 2.19, 10.61], [2.44, 3.49, 5.36], [7.81, 4.4, 6.59], [8.85, 5.93, 3.79], [3.32, 5.91, 2.95], [0.79, 7.6, 2.26], [3.11, 5.91, 6.1], [9.24, 7.31, 1.12], [5.81, 7.42, 0.83], [4.15, 3.49, 2.74], [9.37, 4.11, 8.96], [4.42, 3.75, 10.8], [3.82, 0.6, 9.86], [9.64, 8.72, 3.59], [9.83, 3.17, 5.07], [2.24, 2.55, 8.14], [2.85, 5.21, 8.89], [4.34, 0.65, 3.52], [8.67, 4.59, 0.7], [7.61, 9.78, 2.21], [3.34, 9.44, 1.65], [5.11, 3.12, 5.05], [0.33, 6.01, 10.0], [1.78, 3.79, 0.49], [7.02, 7.04, 6.5], [1.58, 1.98, 2.82], [3.19, 10.86, 6.98], [5.04, 4.59, 7.25], [3.11, 6.47, 0.48], [4.06, 8.4, 6.15], [7.21, 3.78, 3.6], [6.01, 10.15, 0.17], [5.5, 2.19, 8.66], [0.68, 8.0, 5.13], [1.94, 0.74, 0.76], [9.48, 0.18, 4.71], [6.73, 4.95, 9.9], [7.95, 1.53, 10.17], [9.17, 10.06, 8.57], [7.04, 0.98, 4.12], [8.07, 1.87, 6.99]], "Sn": [[4.84, 0.35, 8.13], [9.51, 3.3, 7.1], [10.83, 1.43, 1.58], [4.91, 4.85, 9.21], [2.07, 6.94, 9.77], [7.85, 8.49, 7.75], [2.17, 4.37, 7.19], [5.03, 6.71, 6.66], [10.31, 8.88, 1.44], [7.81, 9.95, 4.2], [1.41, 0.91, 7.17], [0.05, 9.06, 8.45], [0.31, 10.0, 4.65], [5.55, 8.44, 9.95], [0.73, 3.21, 4.2], [4.34, 10.23, 5.24], [2.44, 10.12, 10.5], [5.71, 2.24, 3.32], [10.66, 6.82, 3.81], [7.69, 0.43, 0.92], [3.87, 4.67, 4.46], [3.31, 4.65, 1.32], [7.38, 5.39, 4.98], [2.56, 0.21, 2.71]], "Zn": [[9.08, 0.26, 6.77], [10.15, 5.85, 8.39], [8.69, 1.94, 4.16], [5.16, 1.9, 10.65], [8.78, 4.14, 2.56], [9.7, 0.94, 9.48], [2.22, 7.74, 6.17], [7.88, 3.43, 10.1], [1.94, 2.33, 10.1], [2.69, 7.58, 2.12]]}}, "density": {"method": "The volume that VASP's r²SCAN+rVV10 gave after the learned potential's quench.", "known_error": "It was 4% from the measured density (root mean square) in 45 oxide glasses and dense films.", "g_per_cm3": 6.39}, "thermal_conductivity": {"method": "Calculated by the harmonic theory of Allen and Feldman, in r²SCAN+rVV10 without spin, by our plane-wave PAW DFT code. That relaxed the cell's atoms again at its volume, to 0.003 eV/Å, and found its force constants by perturbation theory, at 500 eV and Γ. They were interpolated to 4×4×4 wavevectors, with the long-ranged forces of the Born charges. A mode's diffusivity sums its couplings to the others by the heat flux, and we gave that sum's delta function a Gaussian's standard deviation of 1 meV, which is four spacings of the lower half of the modes. The modes have Bose–Einstein statistics, and the structure is frozen at every temperature. Anharmonicity, the long free paths of sound waves, any electrons' heat and a film's interfaces are left out.", "known_error": "It usually reads low, and it failed its check on films. For about 55 bulk oxide glasses at room temperature, it gave a median 0.8 of the measured value, and 0.65 to 1.1 for eight in ten. About a quarter of those were measured as diffusivities, which we multiplied by our own heat capacities. For 19 oxide and nitride films the median was 0.8 too, but that range was 0.5 to 1.6, and it predicted the changes between one laboratory's films no better than assuming none. In–Zn and In–Ga–Zn oxides read 0.45 to 0.75, and no oxide of Hf or Zr could be checked. Other temperatures are nearly unchecked, and the cold values can be much lower still, as Si₃N₄'s was at 100 K.", "at_300_k_w_per_m_k": 0.841, "along_x_y_and_z_at_300_k_w_per_m_k": [0.867, 0.8, 0.857], "by_temperature_w_per_m_k": {"100 K": 0.466, "150 K": 0.618, "200 K": 0.721, "250 K": 0.792, "300 K": 0.841, "400 K": 0.901, "500 K": 0.934, "600 K": 0.953}}, "dielectric_response": {"method": "Perturbation theory in r²SCAN+rVV10 by our DFT code, on a shifted 2×2×2 mesh, with the ions' part from the harmonic modes at Γ. One soft mode can dominate that part in a cell.", "known_error": "These weren't themselves checked against measurements. In 356 oxide cells both constants were a median 2% above those of a method in VASP, whose static constant erred by about 25% against measured oxides. That one was 1.6 to 1.8 times too high for five of nine films with much La or Zr, and only 0.4 to 0.6 of the four highest measured constants, those of Nb₂O₅, SrTa₂O₆, LaLuO₃ and a bismuth borate.", "electronic_dielectric_constant": 4.31, "static_dielectric_constant": 15.0, "mean_born_charges_e": {"In": 3.28, "O": -2.08, "Sn": 4.07, "Zn": 2.21}}, "run_times": ["r²SCAN+rVV10 relaxation, perturbation theory with a field and Allen–Feldman sums in our DFT code (102 atoms): 650 s on 16 vCPUs (AMD EPYC)."]}